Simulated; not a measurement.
{"formula": "RhPdB", "space_group": "Fdd2", "property": "orbital make-up of the electronic states", "method": {"name": "r²SCAN, with Löwdin's projections of the states", "program": "our DFT code", "known_error": "In our tests on 61 crystals, our DFT code and VASP agreed within 0.05 eV on a centre and 1 point on a share nine times in ten, but another choice of orbitals often changes a share by 10 to 60% of itself, and typically moves a centre by 0.1 eV, or by 0.3 for an early metal's d and 0.7 for a metal's p."}, "notes": ["Our DFT code projects the states on free atoms' orbitals, made orthogonal by Löwdin's method, and our own script averages over energy, so counts and shares are approximate.", "A shell's centre is the mean energy of the middle 80% of its filled states, over all its element's atoms, and its marks are the means around their 10% and 90% points. Its count includes its share of the bonds, so a formally empty shell has one too.", "Energies are from the Fermi level, and states are counted down to −12 eV, or −17 for B 2p. A shell may have gaps between its marks, so its centre is a mean and needn't be a level. Weight in a distant band can pull a mark far out, and the centre too.", "Densities of states are of both spins, and are converged to about 5%, except beside narrow peaks and in dips. Those at the Fermi level are averaged over about 0.1 eV, so beside a steep edge they take in its tail.", "The rest of the states lies in shells that aren't named, such as most elements' outer s, or in no orbital, as between the atoms. Most metals' empty p shells aren't projected on, so their neighbours' counts and shares take in part of that weight."], "values": {"filled_shells": {"Rh 4d": {"electrons_per_atom": 8.2, "centre_eV": -3.16, "lower_mark_eV": -6.2, "upper_mark_eV": -0.8}, "Pd 4d": {"electrons_per_atom": 9.2, "centre_eV": -2.99, "lower_mark_eV": -5.3, "upper_mark_eV": -0.9}, "B 2p": {"electrons_per_atom": 2.3, "centre_eV": -4.5, "lower_mark_eV": -6.2, "upper_mark_eV": -1.7}}, "states_at_the_fermi_level_per_eV_per_atom": 0.42, "mean_states_per_eV_per_atom_in_ranges_from_the_fermi_level": {"−1.5 to 0 eV": 0.91, "−0.3 to 0 eV": 0.43, "0 to 0.3 eV": 0.4, "0 to 1.5 eV": 0.3}, "shares_at_the_fermi_level_percent": {"Rh 4d": 47, "Pd 4d": 33, "B 2p": 8, "the rest": 12}, "states_at_the_fermi_level_per_eV_per_atom_of_its_element": {"Rh 4d": 0.58, "Pd 4d": 0.42, "B 2p": 0.097}}, "structure": {"cell": {"a": 8.679, "b": 10.091, "c": 6.616}, "sites": [["Rh", "16b", 0.0231, 0.131, 0], ["Pd", "16b", 0.0809, 0.1177, 0.5752], ["B", "16b", 0.0551, 0.2307, 0.2733]], "relaxed_in": "r²SCAN", "starting_structure": "a calculated one, made by putting other elements into a structure from the Materials Project or the Crystallography Open Database and relaxing it with the learned potential PET-OMat"}, "ground_state": {"method": "r²SCAN", "program": "our DFT code", "energy_above_hull_meV_per_atom": 0, "magnetic_order": "none"}, "notes_on_the_results": {"notes": ["Within 1.5 eV of the Fermi level the density of states, per eV and atom and averaged over about 0.1 eV, is highest (1.37) at −1.30 eV. Within 1.5 eV of the Fermi level it is lowest (0.22) at +0.95 eV."]}, "run_times": {"this_property": ["Our DFT code, r²SCAN single point with density of states (12 atoms, 8×8×8 k-mesh, 14×14×14 k-mesh for the density of states): 59 s on 16 vCPUs (AMD EPYC)."]}}